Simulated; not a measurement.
{"material": "C49-TiSi₂ on GaN(10-10)", "family": "contacts to nitride semiconductors", "design": {"semiconductor": "GaN", "face": "(10-10)", "contact": "C49-TiSi2"}, "name": "C49-TiSi₂ on GaN(10-10)", "semiconductor": "GaN", "semiconductor_face": "(10-10)", "contact": "C49-TiSi2", "contact_structure": "C49", "contact_space_group": "Cmcm", "spin": "none, so any magnetic order is left out", "terminating_element": null, "segregated_element": null, "method": "Periodic cells of alternating semiconductor and contact, each with two interfaces and its own orientation of the contact, which takes the strain. The learned potential PET-MAD chose each cell's endings and arrangement. Our DFT code then relaxed all but the semiconductor's middle in r²SCAN (PAW, 480 eV). A barrier joins r²SCAN's Fermi level to the bulk's HSE06 band edges through the electrostatic potential in that middle, with spin–orbit coupling in the valence edge. It and the interface energy are means of the cell's two interfaces. The interface energy is against the bulk semiconductor and the strained contact, whose strain energy is the learned potential's, at the chemical potentials given, which are in the middle of any range that is left free, and against the pure element for any added atoms. That with no reservoir has each cell at the potentials that favour it least, of those that the two crystals allow. A relaxation has settled once its forces are under 0.12 eV/Å and the next step promises under 0.03 eV, or once they are under 0.35 eV/Å and two steps have gained under 0.03 eV.", "check_against_measurements": {"summary": "This method failed its comparison with measurements on such contacts. Against published electron barriers of 13 contacts on GaN and AlN, it was 1.16 eV off (root mean square), though studies of n-type and p-type layers differ by more than that among themselves. Within one study, the difference between two contacts was 1.00 eV off, which is worse than the 0.42 eV of predicting none. AlGaN₂, BN, most compounds and interface energies are unchecked. That comparison came before the search was made to favour stoichiometric faces, and a rerun of most of its cases was still worse than predicting none. The calculated gaps of GaN and AlN are 3.15 and 5.61 eV, against a measured 3.43 (Liu et al., MRS Proceedings) and 6.02 (Physical Review B 82, 075208, 2010). So these values are this method's, and aren't known to be a real contact's.", "properties": {}}, "notes": ["with one cell, the barrier is that of the arrangement found, and another search could give a different one", "every interface is clean and at 0 K; the search lets the outer 3 to 4 Å of each crystal mix, which for a reactive metal can take up most or all of the contact, as that may be only 11 Å thick", "the search is short and can miss the lowest arrangement, and the barriers have no image lowering or band bending", "the k-mesh is shifted to leave out the zone's centre, so states at a band's very edge aren't sampled; a negative barrier means that the Fermi level lies in the band, and its size is rough", "VASP supplied the band edges' small steps from the k-mesh to the true extrema, and the spin–orbit shift", "in choosing the cells, any more or less N than a stoichiometric face has was priced at whichever end of the semiconductor's range of chemical potentials favours it least"], "electron_barrier_eV": 0.57, "hole_barrier_eV": 2.58, "hse06_band_gap_eV": 3.15, "interface_energy_J_per_m2": 1.42, "interface_energy_with_no_reservoir_J_per_m2": 2.09, "values_are": "means over the cells", "cells_without_a_result": 0, "barrier_standard_error_eV": 0.27, "barrier_standard_error_is": "from the 0.27 eV by which such a contact's cells usually scatter", "chemical_potentials_against_the_elements_eV": {"Ga": -0.65, "N": -0.65, "Ti": -0.83, "Si": -0.41}, "cells": [{"contact_face": "(010)", "contact_strains_percent": [3.6, -4.7], "area_angstrom2": 49.7, "formula": "Ga43N43Si40Ti25", "electron_barrier_eV": 0.57, "hole_barrier_eV": 2.58, "interface_energy_J_per_m2": 1.42, "k_mesh": [6, 4, 1], "largest_force_eV_per_angstrom": 0.074, "relaxation_settled": true, "thickest_mixed_layer_angstrom": 1.3, "contact_atoms": 65, "contact_atoms_over_3.6_angstrom_from_the_semiconductors": 43, "structure_from_the_learned_potential": {"lattice_angstrom": [[0.0, 5.194, 0.0], [-9.565, 0.0, 0.0], [-4.142, 2.599, 39.016]], "species": ["Si", "Si", "Si", "Si", "Si", "Si", "Si", "Si", "Ti", "Ti", "Ti", "Ti", "Ga", "N", "N", "N", "Ga", "Ga", "Ti", "Ga", "Ga", "Ga", "N", "N", "N", "N", "N", "N", "Ga", "Ga", "Ga", "Ga", "N", "Ga", "N", "Ga", "N", "Ga", "N", "Ga", "N", "Ga", "N", "Ga", "N", "Ga", "N", "Ga", "N", "Ga", "N", "Ga", "N", "Ga", "N", "Ga", "N", "Ga", "N", "Ga", "N", "Ga", "N", "Ga", "N", "Ga", "N", "Ga", "N", "Ga", "N", "Ga", "N", "Ga", "N", "Ga", "N", "Ga", "N", "Ga", "Ga", "Ga", "N", "N", "N", "N", "N", "N", "Ga", "Ga", "Ga", "Ga", "Ga", "Ga", "N", "N", "N", "N", "Ti", "Ti", "Ga", "Ti", "Ti", "Si", "Si", "Si", "Si", "Si", "Si", "Si", "Si", "Ti", "Ti", "Ti", "Ti", "Si", "Si", "Si", "Si", "Si", "Si", "Si", "Si", "Ti", "Ti", "Ti", "Ti", "Si", "Si", "Si", "Si", "Si", "Si", "Si", "Si", "Ti", "Ti", "Ti", "Ti", "Si", "Si", "Si", "Si", "Si", "Si", "Si", "Si", "Ti", "Ti", "Ti", "Ti"], "cartesian_positions_angstrom": [[-2.029, 0.387, -12.727], [-4.41, 0.378, -12.73], [-6.783, 0.259, -12.666], [-9.203, 0.265, -12.658], [-2.037, 2.995, -12.633], [-6.785, 2.854, -12.606], [-4.413, 2.974, -12.638], [-9.241, 2.844, -12.552], [-3.228, 1.46, -10.766], [-5.387, 4.532, -10.601], [-1.056, 4.626, -10.574], [-7.924, 0.892, -10.429], [-7.986, 3.49, -10.381], [-3.248, 5.237, -9.471], [-0.048, 0.617, -9.248], [-6.347, 0.585, -9.259], [-3.154, 3.318, -9.151], [-5.916, 2.477, -9.128], [-0.462, 2.449, -9.102], [-6.377, 5.146, -7.4], [-3.208, 0.092, -7.379], [-9.565, 5.168, -7.382], [-0.02, 3.212, -7.358], [-6.352, 3.196, -7.335], [-3.196, 3.33, -7.209], [-1.592, 0.67, -6.488], [-4.801, 0.665, -6.473], [-7.974, 0.597, -6.481], [-7.954, 2.554, -6.457], [-4.781, 2.615, -6.375], [-1.622, 2.62, -6.372], [-4.783, 0.007, -4.596], [-4.784, 3.25, -4.571], [-1.596, 0.012, -4.594], [-1.589, 3.252, -4.579], [-7.969, -0.012, -4.601], [-7.973, 3.22, -4.63], [-6.377, 2.599, -3.682], [-6.377, 0.642, -3.682], [-3.188, 2.599, -3.682], [-3.188, 0.642, -3.682], [0.0, 2.599, -3.682], [0.0, 0.642, -3.682], [-3.188, 0.002, -1.841], [-3.188, 3.239, -1.841], [0.0, 0.002, -1.841], [0.0, 3.239, -1.841], [-6.377, 0.002, -1.841], [-6.377, 3.239, -1.841], [-4.783, 2.599, -0.92], [-4.783, 0.642, -0.92], [-1.594, 2.599, -0.92], [-1.594, 0.642, -0.92], [-7.971, 2.599, -0.92], [-7.971, 0.642, -0.92], [-1.594, 0.002, 0.92], [-1.594, 3.239, 0.92], [-7.971, 0.002, 0.92], [-7.971, 3.239, 0.92], [-4.783, 0.002, 0.92], [-4.783, 3.239, 0.92], [-3.188, 2.599, 1.841], [-3.188, 0.642, 1.841], [0.0, 2.599, 1.841], [0.0, 0.642, 1.841], [-6.377, 2.599, 1.841], [-6.377, 0.642, 1.841], [0.0, 0.002, 3.682], [0.0, 3.239, 3.682], [-6.377, 0.002, 3.682], [-6.377, 3.239, 3.682], [-3.188, 0.002, 3.682], [-3.188, 3.239, 3.682], [-1.594, 2.605, 4.61], [-1.598, 0.647, 4.596], [-7.969, 2.61, 4.589], [-7.968, 0.661, 4.561], [-4.782, 2.587, 4.602], [-4.785, 0.628, 4.612], [-7.966, 5.229, 6.36], [-1.582, 5.208, 6.409], [-4.802, 5.148, 6.426], [-7.948, 3.279, 6.453], [-4.779, 3.194, 6.48], [-1.612, 3.253, 6.515], [-9.547, 0.74, 7.216], [-3.197, 0.574, 7.332], [-6.392, 0.618, 7.332], [-9.54, 2.721, 7.366], [-6.378, 2.572, 7.388], [-3.206, 2.516, 7.414], [-3.075, 4.955, 9.05], [-9.338, 0.787, 9.101], [-6.824, 5.127, 9.118], [-6.433, 3.221, 9.249], [-3.272, 3.052, 9.322], [-9.318, 2.727, 9.449], [-1.44, 0.244, 9.896], [-4.893, 3.49, 10.446], [-7.507, 2.066, 10.571], [-4.951, 0.893, 10.559], [-2.434, 1.76, 10.75], [-0.315, 4.065, 10.772], [-8.582, 0.4, 12.629], [-6.176, 2.922, 12.716], [-6.204, 0.328, 12.701], [-3.74, 0.258, 12.736], [-8.562, 2.987, 12.759], [-1.386, 2.93, 12.797], [-3.768, 2.884, 12.779], [-1.379, 0.339, 12.876], [-7.363, 4.268, 14.706], [-4.975, 1.571, 14.696], [-2.599, 4.209, 14.775], [-0.174, 1.636, 14.771], [-0.189, 4.239, 15.368], [-7.35, 1.652, 15.36], [-4.991, 4.185, 15.381], [-2.584, 1.612, 15.38], [-8.556, 2.935, 16.948], [-6.171, 0.327, 16.945], [-3.781, 2.907, 16.965], [-1.385, 0.325, 16.968], [-1.385, 2.924, 17.573], [-8.556, 0.336, 17.572], [-6.17, 2.921, 17.569], [-3.783, 0.316, 17.573], [-0.188, 1.629, 19.551], [-7.362, 4.231, 19.55], [-4.969, 1.624, 19.55], [-2.581, 4.218, 19.551], [-0.188, 4.222, 19.566], [-7.361, 1.631, 19.568], [-4.972, 4.22, 19.568], [-2.579, 1.619, 19.566], [-8.56, 2.928, 21.546], [-6.164, 0.332, 21.543], [-3.776, 2.915, 21.548], [-1.388, 0.318, 21.544], [-1.388, 2.913, 22.157], [-8.559, 0.33, 22.169], [-6.166, 2.935, 22.168], [-3.776, 0.321, 22.181], [-0.197, 1.628, 23.748], [-7.362, 4.232, 23.76], [-4.964, 1.641, 23.754], [-2.586, 4.182, 23.754], [-2.581, 1.559, 24.415], [-0.205, 4.243, 24.36], [-7.363, 1.627, 24.331], [-4.961, 4.257, 24.376]]}, "structure_relaxed_in_r2scan": {"lattice_angstrom": [[0.0, 5.194, 0.0], [-9.565, 0.0, 0.0], [-4.019, 2.614, 39.056]], "species": ["Si", "Si", "Si", "Si", "Si", "Si", "Si", "Si", "Ti", "Ti", "Ti", "Ti", "Ga", "N", "N", "N", "Ga", "Ga", "Ti", "Ga", "Ga", "Ga", "N", "N", "N", "N", "N", "N", "Ga", "Ga", "Ga", "Ga", "N", "Ga", "N", "Ga", "N", "Ga", "N", "Ga", "N", "Ga", "N", "Ga", "N", "Ga", "N", "Ga", "N", "Ga", "N", "Ga", "N", "Ga", "N", "Ga", "N", "Ga", "N", "Ga", "N", "Ga", "N", "Ga", "N", "Ga", "N", "Ga", "N", "Ga", "N", "Ga", "N", "Ga", "N", "Ga", "N", "Ga", "N", "Ga", "Ga", "Ga", "N", "N", "N", "N", "N", "N", "Ga", "Ga", "Ga", "Ga", "Ga", "Ga", "N", "N", "N", "N", "Ti", "Ti", "Ga", "Ti", "Ti", "Si", "Si", "Si", "Si", "Si", "Si", "Si", "Si", "Ti", "Ti", "Ti", "Ti", "Si", "Si", "Si", "Si", "Si", "Si", "Si", "Si", "Ti", "Ti", "Ti", "Ti", "Si", "Si", "Si", "Si", "Si", "Si", "Si", "Si", "Ti", "Ti", "Ti", "Ti", "Si", "Si", "Si", "Si", "Si", "Si", "Si", "Si", "Ti", "Ti", "Ti", "Ti"], "cartesian_positions_angstrom": [[-2.161, 0.35, -12.683], [-4.547, 0.322, -12.716], [-6.931, 0.282, -12.73], [-9.333, 0.282, -12.638], [-2.145, 2.928, -12.539], [-6.917, 2.891, -12.647], [-4.537, 2.918, -12.63], [-9.339, 2.848, -12.627], [-3.41, 1.416, -10.702], [-5.741, 4.452, -10.707], [-1.121, 4.794, -10.418], [-8.003, 0.974, -10.466], [-8.192, 3.558, -10.429], [-2.928, 5.37, -9.305], [0.009, 0.676, -9.205], [-6.327, 0.574, -9.292], [-3.222, 3.406, -9.211], [-6.01, 2.474, -9.145], [-0.538, 2.498, -9.102], [-6.356, 5.152, -7.434], [-3.152, 0.094, -7.332], [-9.545, 5.176, -7.38], [-0.02, 3.218, -7.355], [-6.355, 3.202, -7.332], [-3.19, 3.323, -7.223], [-1.55, 0.679, -6.431], [-4.785, 0.663, -6.466], [-7.946, 0.605, -6.475], [-7.956, 2.56, -6.47], [-4.775, 2.616, -6.397], [-1.616, 2.628, -6.375], [-4.784, 0.006, -4.612], [-4.785, 3.248, -4.567], [-1.59, 0.011, -4.589], [-1.59, 3.256, -4.564], [-7.966, -0.011, -4.615], [-7.974, 3.223, -4.619], [-6.377, 2.599, -3.682], [-6.377, 0.642, -3.682], [-3.188, 2.599, -3.682], [-3.188, 0.642, -3.682], [0.0, 2.599, -3.682], [0.0, 0.642, -3.682], [-3.188, 0.002, -1.841], [-3.188, 3.239, -1.841], [0.0, 0.002, -1.841], [0.0, 3.239, -1.841], [-6.377, 0.002, -1.841], [-6.377, 3.239, -1.841], [-4.783, 2.599, -0.92], [-4.783, 0.642, -0.92], [-1.594, 2.599, -0.92], [-1.594, 0.642, -0.92], [-7.971, 2.599, -0.92], [-7.971, 0.642, -0.92], [-1.594, 0.002, 0.92], [-1.594, 3.239, 0.92], [-7.971, 0.002, 0.92], [-7.971, 3.239, 0.92], [-4.783, 0.002, 0.92], [-4.783, 3.239, 0.92], [-3.188, 2.599, 1.841], [-3.188, 0.642, 1.841], [0.0, 2.599, 1.841], [0.0, 0.642, 1.841], [-6.377, 2.599, 1.841], [-6.377, 0.642, 1.841], [0.0, 0.002, 3.682], [0.0, 3.239, 3.682], [-6.377, 0.002, 3.682], [-6.377, 3.239, 3.682], [-3.188, 0.002, 3.682], [-3.188, 3.239, 3.682], [-1.593, 2.603, 4.624], [-1.596, 0.646, 4.588], [-7.971, 2.608, 4.595], [-7.97, 0.661, 4.55], [-4.782, 2.59, 4.61], [-4.784, 0.634, 4.591], [-7.976, 5.231, 6.367], [-1.584, 5.208, 6.424], [-4.804, 5.164, 6.421], [-7.954, 3.282, 6.433], [-4.774, 3.21, 6.466], [-1.606, 3.253, 6.502], [-9.553, 0.73, 7.226], [-3.202, 0.592, 7.305], [-6.394, 0.644, 7.292], [-9.534, 2.707, 7.381], [-6.382, 2.592, 7.378], [-3.201, 2.527, 7.425], [-3.133, 4.971, 9.047], [-9.35, 0.769, 9.145], [-6.804, 5.16, 9.093], [-6.463, 3.254, 9.216], [-3.263, 3.048, 9.307], [-9.289, 2.742, 9.413], [-1.485, 0.233, 9.882], [-4.877, 3.425, 10.392], [-7.489, 2.082, 10.516], [-4.976, 0.857, 10.541], [-2.471, 1.697, 10.814], [-0.425, 3.993, 10.736], [-8.594, 0.317, 12.579], [-6.184, 2.907, 12.687], [-6.204, 0.336, 12.745], [-3.756, 0.278, 12.733], [-8.581, 2.93, 12.737], [-1.411, 2.879, 12.816], [-3.798, 2.902, 12.771], [-1.377, 0.335, 12.889], [-7.368, 4.222, 14.712], [-4.983, 1.587, 14.732], [-2.606, 4.226, 14.796], [-0.175, 1.604, 14.79], [-0.193, 4.218, 15.385], [-7.358, 1.615, 15.388], [-4.997, 4.195, 15.407], [-2.588, 1.613, 15.389], [-8.564, 2.914, 16.963], [-6.177, 0.315, 16.975], [-3.787, 2.903, 16.978], [-1.393, 0.317, 16.97], [-1.394, 2.915, 17.594], [-8.564, 0.319, 17.593], [-6.178, 2.913, 17.595], [-3.787, 0.311, 17.597], [-0.198, 1.618, 19.574], [-7.371, 4.214, 19.578], [-4.98, 1.614, 19.577], [-2.588, 4.212, 19.575], [-0.196, 4.212, 19.583], [-7.372, 1.617, 19.585], [-4.981, 4.212, 19.583], [-2.589, 1.609, 19.583], [-8.567, 2.916, 21.57], [-6.174, 0.321, 21.568], [-3.785, 2.91, 21.565], [-1.393, 0.316, 21.562], [-1.394, 2.908, 22.175], [-8.565, 0.318, 22.195], [-6.176, 2.919, 22.197], [-3.786, 0.316, 22.184], [-0.202, 1.623, 23.769], [-7.364, 4.219, 23.789], [-4.977, 1.62, 23.769], [-2.596, 4.193, 23.751], [-2.6, 1.582, 24.394], [-0.206, 4.239, 24.358], [-7.364, 1.604, 24.383], [-4.967, 4.236, 24.401]]}}], "notes_on_the_results": {"notes": ["the search could add or remove atoms at the chemical potentials given, as if from a reservoir, and the interface energy includes what that gained; had the two crystals been their only source, with pure elements left over, the same cells would give 2.09 J/m², or less if those elements reacted in turn"]}, "run_times": ["structure search with the learned potential PET-MAD, 2 runs (151 to 207 atoms): 728 to 1,339 s each on 16 vCPUs (Intel Xeon).", "r²SCAN relaxation in our DFT code (151 atoms): 395 s on 16 vCPUs (AMD EPYC).", "r²SCAN single point in our DFT code (151 atoms): 1,440 s on 16 vCPUs (Intel Xeon)."]}